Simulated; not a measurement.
{"formula": "SbSe2", "space_group": "C2/m", "property": "surface energy and band edges", "of": {"face": "(3 1 -2)", "termination": "Se, with Se at 0.22 Å, Se at 0.47 Å and SbSe at 0.70 Å beneath it as cut"}, "method": {"name": "r²SCAN+rVV10 on a slab, with HSE06 for the band edges that are marked so", "program": "dft", "known_error": "In our tests on ten faces, ionisation energies were on average 0.4 eV off in HSE06 and 0.8 in r²SCAN, and up to 1.1 and 1.7 too low (MgO), and seven faces' affinities 0.3 and 0.4 eV off on average, and up to 0.9 and 1.2; the surface energy is untested."}, "notes": ["Layers, chains or molecules can stay where the learned potential left them, with forces under the limit, so the outer atoms' moves are unsure.", "The cut breaks 7.7 Sb–Se (2.87 to 2.91 Å) bonds per nm², for the two new faces together.", "The slab is bare and stoichiometric. A learned potential (PET-OMat) chose its cut and starting positions, from which r²SCAN+rVV10 relaxed it, with its middle held. A reconstruction may have been missed.", "The values leave out spin–orbit coupling.", "The remaining notes are on the crystal's structure and ground state.", "Without spin–orbit coupling, a narrow gap in r²SCAN+rVV10 of a compound of Sb, Te, Hg or Tl can be too wide as well as too narrow."], "caution": "Some of these results are doubtful; see the notes after them.", "values": {"surface_energy_J_per_m2": 0.34, "ionisation_energy_eV": 5.03, "electron_affinity_eV": 4.14, "ionisation_energy_hse06_eV": 5.19, "electron_affinity_hse06_eV": 4.0, "gap_at_face_eV": 0.89, "tensile_surface_stress_averaged_over_directions_N_per_m": -0.2, "outer_atoms_move_out_from_slab_middle_A": {"Se": 0.01}}, "structure": {"cell": {"a": 16.319, "b": 4.06, "c": 12.188, "beta": 125.35}, "sites": [["Sb", "4i", 0.1191, 0, 0.4163], ["Sb", "4i", 0.1879, 0, 0.076], ["Se", "4i", 0.1635, 0, 0.8455], ["Se", "4i", 0.2913, 0, 0.6509], ["Se", "4i", 0.4119, 0, 0.4441], ["Se", "4i", 0.4672, 0, 0.0652]], "relaxed_in": "r²SCAN+rVV10", "starting_structure": "a calculated one from the Alexandria database", "slab": {"atoms": 72, "thickness_A": 19.0, "surface_cell": {"a": 10.18, "b": 10.21, "gamma": 88.2}}}, "ground_state": {"method": "r²SCAN+rVV10", "program": "dft", "energy_above_hull_meV_per_atom": 0, "magnetic_order": "none"}, "notes_on_the_results": {"notes": ["The surface stress isn't converged with thickness: a thinner slab gives -0.4 N/m.", "The remaining notes are on the crystal's structure and ground state.", "Learned potentials relaxed some other structures of this formula and put them higher, and DFT didn't calculate them, so one may still be lower."]}, "run_times": {"this_property": ["The learned potential PET-OMat, first guess at the structure, which DFT may not use (12 atoms): 7 s on 4 vCPUs (AMD EPYC).", "The learned potential PET-OMat, screening and relaxations of candidate slabs, 3 runs (at most 128 atoms): from 64 s (1 face) to 6.2 min (17 faces) on 16 vCPUs (AMD EPYC), summing to 8.7 min.", "r²SCAN+rVV10 single point, 7 runs (cell with vacuum): from 12 s (72 atoms, 1 k-point) to 60 s (108 atoms, 4 k-points) on 16 vCPUs, summing to 4.0 min.", "r²SCAN+rVV10 single point, 2 runs: 13 s (12 atoms, 32 k-points) and 28 s (24 atoms, 6 k-points, cell with vacuum) on 4 vCPUs.", "r²SCAN+rVV10 single point, 3 runs: from 9 s (12 atoms, 45 k-points) to 33 s (24 atoms, 15 k-points, cell with vacuum) on 4 vCPUs (AMD EPYC), summing to 51 s.", "r²SCAN+rVV10 single point (72 atoms, 4 k-points, cell with vacuum): 4 s on one H100 GPU.", "r²SCAN+rVV10 relaxation in a fixed cell (24 atoms, 8 k-points, cell with vacuum, 7 steps): 82 s on 4 vCPUs (Intel Xeon 6975P-C).", "r²SCAN+rVV10 relaxation in a fixed cell (72 atoms, 4 k-points, cell with vacuum, 7 steps): 6 s on one H100 GPU.", "r²SCAN+rVV10 relaxation in a fixed cell, 4 runs (cell with vacuum): from 34 s (36 atoms, 8 k-points, 5 steps) to 1.9 min (108 atoms, 4 k-points, 8 steps) on 16 vCPUs (AMD EPYC), summing to 4.4 min.", "r²SCAN+rVV10 single point with band energies, 3 runs (cell with vacuum): from 56 s (36 atoms, 15 k-points, bands at 35 k-points) to 4.1 min (108 atoms, 4 k-points, bands at 14 k-points) on 16 vCPUs (AMD EPYC), summing to 6.8 min.", "r²SCAN+rVV10 single point with band energies, 2 runs (12 atoms, bands at 1 k-point): 14 s (24 k-points) and 18 s (54 k-points) on 4 vCPUs (Intel Xeon).", "HSE06 single point with band energies (12 atoms, 54 k-points, bands at 8 k-points): 48 s on 16 vCPUs (AMD EPYC).", "HSE06 single point, 3 runs (cell with vacuum): from 38 s (24 atoms, 6 k-points) to 2.3 min (48 atoms, 4 k-points) on 16 vCPUs (AMD EPYC), summing to 3.9 min.", "Together these used 7.9 vCPU-hours and 10 s of an H100.", "These runs were for 3 cuts of its faces together."]}}